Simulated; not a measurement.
{"formula": "CaPdF5", "space_group": "Immm", "property": "lattice thermal conductivity", "of": {"temperature_K": 300}, "method": {"name": "harmonic phonons by finite displacements in r²SCAN", "program": "Our DFT code for the forces and phonopy 4.13 for the interpolation, with our own scripts for the force constants and sums", "known_error": "In our tests of r²SCAN, 11 of 136 crystals with a measured structure had an imaginary mode, and in 7 crystals whose lowest mode was at 20i to 73i cm⁻¹, VASP's lay within 9 cm⁻¹ of it."}, "notes": ["Its magnetic state has less symmetry than its space group, as has any distortion that comes with it, which can split modes, and where it makes two kinds of one named point, the softer is listed.", "Wavevectors q are in the reciprocal axes of the conventional cell.", "The remaining notes are on the crystal's structure and ground state.", "r²SCAN can choose the wrong magnetic order, or give one to a crystal that really has none."], "caution": "Some of these results are doubtful; see the notes after them.", "structure": {"cell": {"a": 4.161, "b": 6.363, "c": 8.238}, "sites": [["Ca", "2a", 0, 0, 0], ["Pd", "2c", 0.5, 0.5, 0], ["F", "2d", 0.5, 0, 0.5], ["F", "4h", 0, 0.3094, 0.5], ["F", "4i", 0, 0, 0.2644]], "relaxed_in": "r²SCAN", "starting_structure": "a calculated one from the Alexandria database"}, "values": {"conductivity_W_per_m_K": null}, "ground_state": {"method": "r²SCAN", "program": "our DFT code", "energy_above_hull_meV_per_atom": 56, "magnetic_order": "antiferromagnetic"}, "notes_on_the_results": {"notes": ["No conductivity was calculated, since the Boltzmann equation needs every phonon to be real.", "There are imaginary modes at 4 of the 6 wavevectors that were calculated. The lowest calculated mode is 132i cm⁻¹ at q = (1/2, 0, 1/2). It has 74% of its kinetic energy on F and 26% on Ca, and moves the atoms mostly along b. F moves furthest. So the crystal would distort at 0 K, unless zero-point motion prevents it. Heat can make such a structure stable, which harmonic phonons can't show.", "The remaining notes are on the crystal's structure and ground state.", "Another structure of this formula, one built by analogy with a form of CaNiF₅, in space group C2/c, lies 31 meV per atom below the crystal.", "Without a U, the gap in r²SCAN of a compound with moments on an open d shell can be several times too narrow."]}, "run_times": {"this_property": ["Our DFT code, r²SCAN single point, 69 runs (spin-polarised): from 21 s (14 atoms, 256 k-points) to 1.9 min (28 atoms, 128 k-points) on 16 vCPUs, summing to 57 min.", "Our DFT code, PBEsol+U single point, 4 runs (14 atoms, spin-polarised): from 6 s (30 k-points, light settings) to 11 s (48 k-points) on 4 vCPUs (AMD EPYC), summing to 32 s.", "Our DFT code, PBEsol+U single point (14 atoms, 192 k-points, spin-polarised): 11 s on 16 vCPUs (AMD EPYC).", "Our DFT code, PBEsol+U search for the lowest filling of the orbitals, 2 runs (14 atoms, 15 k-points, spin-polarised, light settings): 4 to 6 s each on 4 vCPUs.", "Our DFT code, PBEsol+U relaxation (14 atoms, 48 k-points, spin-polarised, 6 steps): 10 s on 16 vCPUs (AMD EPYC).", "Our DFT code, PBEsol+U single point with band energies, 3 runs (14 atoms, 192 k-points, spin-polarised): from 15 s (bands at 47 k-points) to 16 s (bands at 17 k-points) on 16 vCPUs (AMD EPYC), summing to 47 s.", "Our DFT code, PBEsol+U DFPT permittivity and Born charges with their ground state (14 atoms, 120 k-points, 280-point k-mesh for the density and further k-points of its own for the field's response, spin-polarised): 2.9 min on 16 vCPUs (AMD EPYC).", "phonopy, phonon spectrum and thermal properties from given force constants (7 atoms): 2 s on 4 vCPUs (AMD EPYC).", "phonopy, phonon density of states from given force constants (7 atoms): 2 s on 4 vCPUs (AMD EPYC).", "Together these used 16 vCPU-hours."]}}